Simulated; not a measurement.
{"formula": "Zr2Ga3Al3", "space_group": "Pmmm", "property": "plasma frequency and Fermi velocity", "method": {"name": "r²SCAN", "program": "The DFT code and BoltzTraP2 26.3.1", "known_error": "In our tests on 28 metals, its plasma frequencies missed the measured ones by 13% in the median and were mostly too high, most of all in the magnets Fe and FeSn, at 1.7 and 2.6 times the measured."}, "notes": ["BoltzTraP2 interpolated the bands from 661 irreducible k-points. The sums over the Fermi surface are at 300 K, without spin–orbit coupling. The plasma frequency is Drude's, unscreened. All electrons are taken to have one mean free path λ, which isn't calculated. Correlations that make electrons heavier are left out."], "values": {"plasma_frequency_eV": 6.32, "rms_fermi_velocity_1e5_m_per_s": 7.74, "resistivity_times_mean_free_path_1e-16_ohm_m2": 10.4, "lowest_plasma_frequency_eV": 6.05, "highest_plasma_frequency_eV": 6.8, "resistivity_times_mean_free_path_along_best_axis_1e-16_ohm_m2": 9.34, "resistivity_times_mean_free_path_along_worst_axis_1e-16_ohm_m2": 11.1}, "structure": {"cell": {"a": 4.039, "b": 4.075, "c": 8.255}, "sites": [["Zr", "2q", 0, 0, 0.2442], ["Ga", "1b", 0.5, 0, 0], ["Ga", "2t", 0.5, 0.5, 0.2606], ["Al", "1d", 0.5, 0, 0.5], ["Al", "1e", 0, 0.5, 0], ["Al", "1g", 0, 0.5, 0.5]], "relaxed_in": "r²SCAN", "starting_structure": "a calculated one from the Alexandria database"}, "ground_state": {"method": "r²SCAN", "program": "dft", "energy_above_hull_meV_per_atom": 61, "magnetic_order": "none"}, "notes_on_the_results": {"notes": ["The plasma frequency is 6.80 eV along c, 6.08 along a and 6.05 along b, with a root mean square of 6.32. On their own k-mesh, these sums have 0.43 states per eV and atom at the Fermi level.", "The resistivity times λ is 9.34 × 10⁻¹⁶ Ω m² along c, 11.0 along b and 11.1 along a, with a harmonic mean of 10.4.", "The remaining notes are on the crystal's structure and ground state.", "Another structure of this formula, one from our own calculations in space group I4mm, lies 60 meV per atom below the crystal."]}, "run_times": {"this_property": ["r²SCAN single point with band energies (8 atoms, 320 k-points, bands at 107 k-points): 14 s on 4 vCPUs (AMD EPYC).", "r²SCAN single point with band energies, 4 runs (8 atoms, 320 k-points): from 8 s (bands at 270 k-points) to 13 s (bands at 320 k-points) on 16 vCPUs (AMD EPYC), summing to 41 s.", "BoltzTraP2, band interpolation and Boltzmann transport, 3 runs (8 atoms, 5 bands): from 11 s (270 irreducible k-points) to 14 s (661 irreducible k-points) on 4 vCPUs (AMD EPYC), summing to 37 s.", "Together these used 14 vCPU-minutes."]}}